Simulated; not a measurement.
{"step": "NH3* → NH2* + H*", "face": "MnP-type RhSi(011)", "about": "Part of a network of reactions for the thermal atomic layer deposition of RhSi on itself. The slab was cut from the crystal at rev-vdW-DF2's lattice (a = 5.570, b = 3.107, c = 6.393 Å), and is 7.0 Å thick, with its lowest 50% of atoms held and Si outermost. In rev-vdW-DF2 it had the lowest surface energy of 38 endings of 9 low-index faces that aren't polar, each in its smallest cell, at chemical potentials midway between those of the film's equilibria with its two neighbouring solids. In rev-vdW-DF2's tests of this slab with Cl, CO and an adatom, a finer k-mesh than the energies' moved an energy of adsorption by up to 0.02 eV (1.2%), and more held layers by 0.05 eV (3.8%), where the percentages are of those energies' mean size. The film is taken to be this form of the crystal, though it may grow in another, or be amorphous.", "method": "Plane-wave PAW DFT in our DFT code. rev-vdW-DF2 made the structures and vibrations, from starts that learned potentials proposed, and r²SCAN+rVV10, optB88-vdW and RPBE are single points on those structures. optB88-vdW is close kin to rev-vdW-DF2, so their agreement shows little, and RPBE has no dispersion, so it binds large fragments too weakly. A star marks what is adsorbed. Each fragment is alone in its cell on a clean face, where a film that grows is crowded and rough. Energies are electronic, with no zero-point energy unless they say so. The slab is Rh48Si48, with its lowest 48 atoms held, in a cell of 1.58 nm² by 22.5 Å, with a dipole correction. Its k-mesh is 2×2 shifted for structures and 2×2 shifted for energies, which are extrapolated from a Gaussian smearing of 0.2 eV. Each energy had a search for lower electronic states. rev-vdW-DF2's also tested for a magnet, and the other methods have spin only where it found one. Wavenumbers are with the slab held still, so by the reduced mass the stretch of a bond to one of its atoms is too low, by up to about half where that atom is much the lighter. Reactants and products are each at their lowest found, and apart, from runs that aren't among those timed here. Free molecules and solids were relaxed in rev-vdW-DF2 too, in cells and meshes of their own, and each method has one cutoff for them and the slab. Atoms count as bonded within 1.22 times the sum of their covalent radii plus 0.1 Å, and hollows of different stacking aren't told apart.", "search": "The learned potential PET-MAD began 18 scans and 40 guesses with the bonds half made, and refined the lowest, which it also tried at 24 other places. Another learned potential climbed from 32 copies of the lowest tops. DFT tried 4 of the lowest paths, and a lower one may exist. Moves between sites and conformers are taken to be faster than the step. One calculator jumped between all these structures, which is the likely cause of any warning on its trajectory's energy.", "known_errors": ["Against 15 barriers of small molecules on Ru, Rh, Ir and NiAl, derived from measurements (three are those of functionals that match molecular beams, one of them RPBE), the mean absolute error was 0.41 eV (46% of the mean size) in rev-vdW-DF2, 0.50 (55%) in r²SCAN+rVV10, 0.35 (39%) in optB88-vdW and 0.16 (18%) in RPBE. On average rev-vdW-DF2 put the 7 from the gas 0.56 eV (77%) too low, the 5 splittings on the surface 0.29 eV (31%) too low and the 3 recombinations 0.28 eV (22%) too high. In rev-vdW-DF2, 29 differences between them of over 0.2 eV (0.87 on average) were 58% off, and 86% had the right sign. So rev-vdW-DF2 missed our pass mark (0.2 eV and 25%, with differences under 50% off and 85% right in sign). RPBE met it. Trends between faces are barely tested. No measured case had a halogen, a precursor or a large ligand, or was on Mo or a silicide.", "A random 162 steps were searched again on PET-MAD alone, about three times as hard and from another seed. In rev-vdW-DF2 its top was over 0.1 eV lower (about 14% of a typical barrier) in 24, and that much higher in 11. Only 10 of the lower ones were converged saddles that lead to the products, and those were at most 0.5 eV lower.", "As a test of the program alone, VASP made r²SCAN+rVV10 single points on the same structures for 1099 steps of smaller fragments without spin. Its barriers differed from our DFT code's by a mean 0.004 eV (0.6% of their mean size), and by at most 0.03."], "outcome": "The top is a saddle that was converged on DFT's forces, with a negative curvature along its mode. DFT relaxations from its two sides gave the structures before and after it. Those could stop at 0.05 eV/Å, so either may be a shelf and no true minimum.", "top_above_the_reactants_eV": {"rev-vdW-DF2": 0.83, "r²SCAN+rVV10": 0.88, "optB88-vdW": 0.85, "RPBE": 0.91, "range": "0.08 eV, 9% of their mean size (0.05 eV without RPBE)"}, "top_above_the_free_molecule_eV": {"rev-vdW-DF2": -0.34, "r²SCAN+rVV10": -0.43, "optB88-vdW": -0.28, "RPBE": 0.18, "range": "0.61 eV, 198% of their mean size (0.15 eV without RPBE)", "signs": "differ, but only by RPBE's"}, "reaction_energy_eV": {"rev-vdW-DF2": -0.02, "r²SCAN+rVV10": -0.06, "optB88-vdW": -0.13, "RPBE": -0.06, "range": "0.11 eV, of values near zero (0.11 eV without RPBE)", "signs": "too near zero to tell"}, "rates": {"about": "By transition-state theory, at kT/h over the highest in free energy of the top and the two sides, with no tunnelling, diffusion or count of equivalent paths. Where two fragments meet, a constant is per site, and is to be multiplied by both coverages. The adsorbate's atoms vibrate harmonically on a rigid slab, with imaginary modes and those under 50 cm⁻¹ raised to that, which understates the entropy of what is loosely bound.", "°C": [200, 300, 400], "forward": {"rev-vdW-DF2_zero_point_change_to_the_top_eV": -0.22, "rev-vdW-DF2_prefactor_over_the_top_at_300_°C_per_s": "1.5e+12", "log10_rate_constant_per_s": {"rev-vdW-DF2": [5.6, 6.8, 7.6], "r²SCAN+rVV10": [5.1, 6.3, 7.3], "optB88-vdW": [5.3, 6.6, 7.4], "RPBE": [4.7, 6.1, 7.0], "range": [0.9, 0.7, 0.6], "range_without_RPBE": [0.5, 0.5, 0.3]}}, "backward": {"rev-vdW-DF2_zero_point_change_to_the_top_eV": -0.05, "rev-vdW-DF2_prefactor_over_the_top_at_300_°C_per_s": "2.7e+12", "log10_rate_constant_per_s": {"rev-vdW-DF2": [4.0, 5.5, 6.5], "r²SCAN+rVV10": [3.0, 4.7, 5.8], "optB88-vdW": [2.5, 4.3, 5.5], "RPBE": [2.7, 4.4, 5.6], "range": [1.5, 1.2, 1.0], "range_without_RPBE": [1.5, 1.2, 1.0]}}, "from_the_gas": {"about": "Of an ideal gas that is trapped at every collision, and then either leaves or takes this step, on 15 sites a nm².", "collisions_per_site_and_s_at_10_Pa": [20000.0, 18000.0, 16000.0], "log10_chance_per_collision": {"rev-vdW-DF2": [0.0, -0.1, -0.2], "r²SCAN+rVV10": [0.0, 0.0, 0.0], "optB88-vdW": [-0.1, -0.2, -0.4], "RPBE": [-4.0, -3.8, -3.6], "range": [4.0, 3.8, 3.6], "range_without_RPBE": [0.1, 0.2, 0.4]}}}, "in_rev-vdW-DF2": {"apart": {"NH3*": "N to 1 Si", "H*": "H to 1 Si", "NH2*": "N to 1 Si"}, "along_the_path": {"before": {"eV_against_the_top_on_the_structures_mesh": -0.81, "parting_N1–H3_Å": 1.03, "bonded": "N to 1 Si"}, "top": {"eV_against_the_top_on_the_structures_mesh": 0.0, "parting_N1–H3_Å": 1.46, "bonded": "N to 1 Si; H to 1 Rh"}, "after": {"eV_against_the_top_on_the_structures_mesh": -0.86, "parting_N1–H3_Å": 3.12, "bonded": "N to 1 Si; H to 2 Rh"}}, "at_the_top": {"bonds_to_the_slab_Å": {"N1–Si(s)": [1.84], "H3–Rh(s)": [1.81]}, "own_bonds_Å": {"N1–H2": 1.02, "N1–H4": 1.02}, "bader_charge_e": -0.38, "bader_charges_e": {"N1": -1.33, "H2": 0.38, "H3": 0.18, "H4": 0.38}, "work_function_eV": {"clean": 4.84, "with_it": 4.43}, "d_band_centre_of_the_bonded_atoms_when_clean_eV": -2.06, "largest_move_of_a_slab_atom_Å": 0.17, "wavenumbers_cm-1": "1128i 135 243 302 536 651 753 946 1115 1481 3347 3465", "structure_Å": "N1 0.00 0.00 1.81; H2 0.16 -0.86 2.34; H3 1.04 0.50 0.92; H4 -0.25 0.78 2.43; Si(s) -0.80 -0.06 0.16; Rh(s) 1.17 1.15 -0.78"}}, "notes": ["No barrier was sought between the gas and its adsorbed state."], "run_times": ["a search for a fragment's poses with the learned potential PET-MAD (100 atoms): 235 s on 16 vCPUs (Intel Xeon).", "a search for a step's saddles with the learned potential PET-MAD (100 atoms): 698 s on 16 vCPUs (AMD EPYC).", "rev-vdW-DF2 search for a saddle and its ends in our DFT code, with the learned potential PET-MAD choosing the steps, 2 runs (100 atoms): 587 to 1,718 s each on 16 vCPUs (AMD EPYC).", "rev-vdW-DF2 relaxation of a slab in our DFT code (96 atoms): 34 s on 16 vCPUs (AMD EPYC).", "rev-vdW-DF2 single point on a slab in our DFT code, with a search for lower electronic states, 3 runs (96 to 100 atoms): 20 to 451 s each on 16 vCPUs (AMD EPYC, Intel Xeon).", "r²SCAN+rVV10 single point on a slab in our DFT code, with a search for lower electronic states, 2 runs (96 to 100 atoms): 98 to 117 s each on 16 vCPUs (AMD EPYC).", "optB88-vdW single point on a slab in our DFT code, with a search for lower electronic states, 2 runs (96 to 100 atoms): 34 to 40 s each on 16 vCPUs (AMD EPYC).", "RPBE single point on a slab in our DFT code, with a search for lower electronic states, 2 runs (96 to 100 atoms): 19 to 105 s each on 16 vCPUs (AMD EPYC, Intel Xeon).", "searches for saddles and their ends with a learned potential, and not DFT (100 atoms): 8 s on one shared H100.", "rev-vdW-DF2 force constants of an adsorbate by finite differences in our DFT code (100 atoms): 401 s on 16 vCPUs (AMD EPYC)."]}